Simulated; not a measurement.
{"formula": "TiCoGe2", "space_group": "Pbam", "property": "relaxed structure and formation energy", "method": {"name": "r²SCAN", "program": "dft", "known_error": "On magnetic metals in our tests, it missed measured formation enthalpies by 0.08 eV per atom and volumes by 2% on average. Its competing phases and elements may have used any of our builds. Put on one zero, their energies agreed within 0.13 meV per atom in nine of ten, but about one magnetic run in fifty ended in another state."}, "notes": ["A learned potential took the relaxation's first steps, and DFT finished it. No distortion of lower symmetry was looked for, except any that an order of spins or orbitals brings, so the crystal may be unstable against one.", "The hull is built from a list of measured and predicted phases of these elements, in the same method. Most of those were relaxed by a learned potential and then loosely by DFT, which in a few left the potential's cell as it was.", "In our tests the cohesive energies of 22 transition metals missed by 0.4 eV per atom on average, and a compound carries its elements' errors in proportion.", "The states at the Fermi level are averaged over about 0.1 eV.", "A label such as Ti1 counts that element's sites, in the structure's order.", "The formation energy is relative to ω-Ti (lower in r²SCAN than its usual form), ferromagnetic fcc Co (lower in r²SCAN than its usual form) and diamond Ge.", "Our list of phases has no other structure of this formula, so none was compared.", "r²SCAN puts the magnetic metals Cr, Fe and Co too low in energy beside many of their compounds, so one that has been made can seem unstable, most of all where that element is among its competing phases. In our tests, the formation energies of CoSb, Co₂P, Zr₂Co, HfCo₂, FeGe, FeSi and Cr₃Si lay about 0.1 to 0.2 eV per atom above measured ones, but those of Pt's alloys with Cr or Fe (CrPt₃, FePt, FePt₃ and Fe₃Pt) lay about as far below."], "caution": "Some of these results are doubtful; see the notes after them.", "structure": {"cell": {"a": 8.82, "b": 9.832, "c": 7.673}, "sites": [["Ti", "4g", 0.1667, 0.1823, 0], ["Ti", "8i", 0.1689, 0.4533, 0.2376], ["Co", "4e", 0, 0, 0.2468], ["Co", "8i", 0.0946, 0.7507, 0.2506], ["Ge", "4g", 0.041, 0.621, 0], ["Ge", "4g", 0.1291, 0.9008, 0], ["Ge", "4h", 0.0428, 0.62, 0.5], ["Ge", "4h", 0.1356, 0.9072, 0.5], ["Ge", "8i", 0.1594, 0.1828, 0.3392]], "relaxed_in": "r²SCAN", "before_relaxation": {"source": "a calculated one from the Materials Project", "space_group": "Pbam", "cell": {"a": 8.831, "b": 9.933, "c": 7.742}, "sites": [["Ti", "4g", 0.1658, 0.1811, 0], ["Ti", "8i", 0.1693, 0.4533, 0.2401], ["Co", "4e", 0, 0, 0.2444], ["Co", "8i", 0.0917, 0.7498, 0.2486], ["Ge", "4g", 0.0401, 0.62, 0], ["Ge", "4g", 0.1322, 0.901, 0], ["Ge", "4h", 0.0404, 0.6203, 0.5], ["Ge", "4h", 0.1334, 0.9056, 0.5], ["Ge", "8i", 0.1621, 0.1813, 0.3383]]}}, "values": {"formation_energy_eV_per_atom": -0.399, "energy_above_hull_meV_per_atom": 32, "cohesive_energy_eV_per_atom": 4.69, "band_gap_eV": 0.0, "states_at_fermi_level_per_eV_per_atom": 0.56, "unenhanced_sommerfeld_coefficient_mJ_per_K2_per_mol_of_atoms": 1.33, "density_g_per_cm3": 7.55, "volume_Å3_per_atom": 13.86, "magnetic_order": "antiferromagnetic", "kind_of_order_is_decided_in_this_method": false, "net_moment_μB_per_formula_unit": 0.0, "dimensions_of_bonding": 3, "is_polar": false, "nearest_neighbours_Å": {"Co–Ge": 2.35, "Ti–Ge": 2.6}, "neighbours": {"Ti1": "7 Ge at 2.60 to 2.80 Å, 6 Co (2 at 2.93, 2 at 2.99 and 2 at 3.07 Å) and 4 Ti (2 at 3.23 and 2 at 3.24 Å)", "Ti2": "8 Ge at 2.60 to 2.84 Å, 4 Co at 2.89 to 3.07 Å and 3 Ti (1 at 3.12, 1 at 3.23 and 1 at 3.24 Å)", "Co1": "6 Ge (2 at 2.39, 2 at 2.41 and 2 at 2.46 Å), 2 Co at 2.59 Å and 4 Ti (2 at 2.96 and 2 at 2.99 Å) [distorted icosahedron]", "Co2": "6 Ge at 2.35 to 2.48 Å, 1 Co at 2.59 Å and 5 Ti at 2.89 to 3.07 Å [distorted icosahedron]", "Ge1": "2 Co at 2.36 Å, 2 Ge at 2.49 and 2.86 Å and 6 Ti (1 at 2.65, 1 at 2.66 and 4 at 2.70 Å)", "Ge2": "4 Co (2 at 2.41 and 2 at 2.44 Å), 5 Ti at 2.60 to 2.80 Å and 1 Ge at 2.86 Å", "Ge3": "2 Co at 2.35 Å, 6 Ge (1 at 2.48 and 5 at 2.91 to 2.97 Å) and 4 Ti (2 at 2.82 and 2 at 2.84 Å)", "Ge4": "4 Co (2 at 2.46 and 2 at 2.48 Å), 2 Ti at 2.69 Å and 6 Ge (1 at 2.94, 2 at 2.98 and 3 at 3.01 Å)", "Ge5": "3 Co (1 at 2.37, 1 at 2.39 and 1 at 2.43 Å), 1 Ge at 2.47 Å and 3 Ti (1 at 2.60, 1 at 2.77 and 1 at 2.83 Å)"}, "lowest_mixture_of_other_formulas": [{"formula": "TiCoGe", "space_group": "Ima2", "share_of_atoms": 0.75, "formation_energy_eV_per_atom": -0.574, "structure_is_by_analogy": true}, {"formula": "Ge", "share_of_atoms": 0.25}], "energy_above_that_mixture_meV_per_atom": 32}, "notes_on_the_results": {"notes": ["The relaxed crystal is itself among the listed phases, one from the Materials Project, and the Materials Project or the COD lists a sample in its space group.", "The magnetic order is undecided, since the lowest states are too close to rank with confidence. DFT often gives a metal weak moments that the real one lacks, so this one's may not be real."]}, "run_times": {"relaxation_and_ground_state": ["The learned potential PET-OMat, first guess at the structure, which DFT may not use (48 atoms): 10 s on 4 vCPUs (AMD EPYC).", "r²SCAN single point, 84 runs: from 14 s (48 atoms, 54 k-points, light settings) to 6.1 min (48 atoms, 54 k-points, spin-polarised, light settings) on 16 vCPUs, summing to 3.6 h.", "r²SCAN relaxation, 5 runs (48 atoms): from 85 s (150 k-points, 5 steps) to 7.0 min (150 k-points, spin-polarised, 5 steps) on 16 vCPUs (AMD EPYC), summing to 20 min.", "r²SCAN single point with band energies (48 atoms, 150 k-points, bands at 90 k-points, spin-polarised): 5.6 min on 16 vCPUs (AMD EPYC).", "Together these used 64 vCPU-hours."]}}